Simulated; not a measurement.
{"formula": "VSi2", "space_group": "P6_422", "property": "barrier to an atom's migration", "of": {"atom": "Si", "mechanism": "vacancy", "path": "the easiest"}, "method": {"name": "r²SCAN in a supercell, on paths from nudged elastic bands in the learned potential PET-OMat", "program": "The DFT code, with UPET 0.3.1 and ASE 3.30 for the paths", "known_error": "For vacancies in eight pure metals in our tests, plain r²SCAN missed measured barriers by 0.12 eV on average."}, "notes": ["The barrier is the least energy, above the lowest form of one isolated vacancy, at which the hops that were found join into an endless path. The energy to make the vacancy, its binding to other defects, and zero-point motion are left out.", "The supercell has 72 atoms and repeats every 9.1 Å, with the crystal's lattice held. The vacancy is neutral, since the crystal is a metal.", "The potential's own figures and the size corrections come from structures that the learned potential PET-OMat relaxed and DFT didn't. The potential was trained on PBE.", "Only hops between Si's own sites were tried, though in an alloy a path through another element's may be lower.", "Each energy has its own size correction, for the strain between the defect and its periodic copies, which the potential finds in a cell of 216 atoms.", "The search follows a limited number of forms and hops, and can miss a lower path.", "Fixed settings of the search for hops, unless a run says otherwise: BFGS relaxes the defect's forms to 0.015 eV/Å or for 150 steps, whichever comes first. Each hop is first relaxed halfway along, in up to 5 of the roomiest ways past the atoms in between. Only hops that may bear on a barrier, and a few more, get a band, by one of those ways. Another way gets one only if its middle lies below that band's top, so a lower way can be missed. A band starts with 5 to 9 images between its ends, and has springs of 1 eV/Å² and the improved tangent. FIRE moves it to 0.3 eV/Å or for 25 steps, and then, with its top image climbing and looser limits for the others, to 0.04 eV/Å or for 80 steps. A band that passes a resting place is split there. A top image that hasn't settled is then moved on its own, by BFGS. A hop is given up if its ends relax to other places, if over 0.12 eV/Å is left on its top image, or if an atom jumps over 2.2 Å between images. In a larger cell BFGS relaxes each form and saddle to 0.01 eV/Å or for 110 steps, with a saddle kept from moving along its band. Any band still running 120 minutes into the search is stopped, and so is any relaxation at 180 minutes.", "Fixed settings of DFT's correction of a hop: it takes up to 10 quasi-Newton steps, which start from the potential's force constants and move no atom over 0.2 Å. They end once the next is predicted to change the energy by under 0.02 eV, or 0.06 after the last that is allowed, and that change is added. A saddle whose first forces reach 0.15 eV/Å (rms) is also tested by a step off it, if any step is left."], "caution": "Some of these results are doubtful; see the notes after them.", "values": {"barrier_eV": 0.63, "path_crosses_the_crystal": "along a, or along a like direction in a separate row", "hops_calculated_in_DFT": [{"between": "two Si sites", "length_Å": 2.65, "direction": "along ⟨1 −1 0⟩", "saddle_above_the_lowest_form_eV": 0.63}], "neighbours_of_the_moving_atom": {"at_the_limiting_saddle": "2 Si at 2.35 Å and 3 V at 2.38 to 2.41 Å", "nearest_other_atom_there": "V at 2.93 Å", "nearest_Si_there_had_they_not_moved": "2.31 Å", "nearest_Si_when_it_is_on_its_lattice_site": "5 at 2.46 to 2.65 Å"}, "size_correction_in_the_barrier_eV": 0.01, "by_the_learned_potential_alone": {"barrier_eV": 0.59, "energies_along_the_limiting_hop_without_size_correction_eV": [0.0, 0.21, 0.5, 0.58, 0.52, 0.24, 0.01], "limiting_hop_bows_by_Å": 0.2}}, "structure": {"cell": {"a": 4.53, "c": 6.325}, "sites": [["V", "3c", 0.5, 0, 0], ["Si", "6i", 0.1626, 0.3252, 0]], "relaxed_in": "r²SCAN", "starting_structure": "a measured one from the Crystallography Open Database"}, "ground_state": {"method": "r²SCAN", "program": "dft", "energy_above_hull_meV_per_atom": 0, "magnetic_order": "ferromagnetic", "kind_of_order_is_decided_in_this_method": false}, "notes_on_the_results": {"notes": ["The vacancy and the saddle were both started with a spin, and ended with none.", "On the potential's vacancy and saddle, r²SCAN found forces of 0.08 eV/Å (rms). Relaxing them in r²SCAN moved atoms by up to 0.05 Å. That took 1 step for the vacancy and 1 step for the saddle.", "Of 5 candidate hops, the potential has a finished band for 3. With no correction for the cell's size, it has the limiting hop's top at 0.58 eV. The lowest hops that this calculation left to the potential are one of 2.55 Å along ⟨1 −1 0⟩, with its top at 0.68 eV; one of 2.46 Å along ⟨1 −1 2⟩, at 0.84 eV. Those with no finished band include one of 3.05 Å in the ac plane, whose roughly relaxed middle lies at 2.25 eV.", "By the potential alone, on structures that it relaxed and with its size corrections, joining hops into one network in the ab plane takes 0.09 eV more than its own easiest path.", "Joining hops into one network in all three directions takes 0.82 eV, by a calculation that rests partly on structures which only the potential relaxed.", "To the potential this lattice is squeezed, with a mean pressure of 4.5 GPa, which can shift its own values. PET-OMat takes no spins as input, and learned mostly from parallel ones.", "In the supercell the potential has 0.58 eV for the saddle that limits its own easiest path, and on the same structures, with no atom moved, a second potential, MACE-MPA-0, has 0.60 eV.", "The remaining notes are on the crystal's structure and ground state.", "The magnetic order is undecided, since the lowest states are too close to rank with confidence. DFT often gives a metal weak moments that the real one lacks, so this one's may not be real."]}, "run_times": {"this_property": ["The learned potential PET-OMat, relaxations and nudged elastic bands for a vacancy's hops, then single points of the smaller cell in MACE-MPA-0 (71 atoms, at least 3 paths, minima and saddles relaxed again with 215 atoms): 88 s on 16 vCPUs (AMD EPYC).", "The learned potential PET-OMat, finite-difference Hessian to precondition DFT's steps, 2 runs (71 atoms): 61 to 62 s each on 4 vCPUs (AMD EPYC).", "r²SCAN single point, 8 runs (71 atoms, 100 k-points, spin-polarised): 5.3 to 10 min each on 16 vCPUs (AMD EPYC), summing to 57 min.", "Together these used 16 vCPU-hours."]}}